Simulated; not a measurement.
{"material": "amorphous ScTaO₄ on 4H-SiC", "family": "amorphous insulators on GaN and silicon carbide", "design": {"channel": "4H-SiC", "host": "Sc", "guest": "Ta", "share": 0.5, "nitrogen": 0}, "what": "one periodic stack of amorphous ScTaO₄ and 4H-SiC(0001), with two interfaces", "formula": "Sc16Ta16C120H24O76Si120", "method": "Quenched from the melt with the learned potential PET-MAD, and partly relaxed in r²SCAN with the channel's inner planes held. The barriers use this stack's line-up, HSE06 edges for the channel, and dielectric-dependent PBE0 edges for the vibrating glass. The channel is two mirrored halves, whose backs are capped with hydrogen and face each other across a gap.", "check_against_measurements": {"summary": "Barriers for holes were compared with 18 photoemission values from three groups, mostly of simple oxides on GaN. A change of insulator within one group's values was 0.63 eV off, against 1.03 eV for predicting no change, but among the metal oxides alone it was hardly better than predicting no change. Barriers for electrons failed the same check (1.6 eV off, no better than no change), and oxynitrides, the interface's own dipole and the other properties are unchecked.", "properties": {"barrier for holes": {"bar": "missed, with an error in a change of 0.63 eV, where 0.5 was allowed and predicting no change gives 1.03", "least_change_taken_as_resolved": "0.65 eV"}}, "failed": {"barrier for electrons": "an error in a change of 1.63 eV, against a bar of 0.50 and 1.60 for predicting no change"}}, "known_limit": "Against 12 measured cases on GaN and SiC, ten of this method's conduction edges were within about 0.8 eV, as often high as low. MgO's was about 3 eV too low, and that of an oxide of Al and Ti 1.5 eV too high. So a change in the barrier for electrons between insulators was no better than predicting none.", "caveats": ["By our own rule, a cell is partly crystallised if its cations' strongest Bragg peak is over half a perfect crystal's. Glassy ones have 0.15 to 0.4 of it, and some lie between.", "The hybrid's gaps of these glasses can miss those of real films by about 2 eV either way. Silica's is 9.9 eV against a measured 8.9 (Afanas'ev and Stesmans, 2000), and MgO's barriers on GaN are 2.3 eV for holes and 0.1 for electrons, against a measured 1.2 and 2.8 (Supardan and colleagues, 2019)."], "quench_ps": 14.4, "partly_crystallised": false, "strongest_bragg_peak_of_the_cations": 0.274, "barriers_ev": {"electrons": 0.413, "holes": 2.195}, "r2scan_gap_at_one_k_point_ev": 2.215, "largest_force_left_ev_angstrom": 0.233, "structure_from_learned_potential": {"lattice_angstrom": [[9.228, 5.328, 0.0], [-9.228, 5.328, 0.0], [0.0, 0.0, 44.213]], "sites_fractional": [["Si", 0.9997, 0.5023, 0.6204], ["Si", 0.1672, 0.8345, 0.6209], ["Si", 0.9977, 0.9992, 0.6194], ["Si", 0.1666, 0.3333, 0.6194], ["Si", 0.3301, 0.6669, 0.6223], ["Si", 0.3342, 0.1694, 0.6206], ["Si", 0.4977, 0.4992, 0.622], ["Si", 0.6652, 0.8325, 0.6184], ["Si", 0.5047, 0.002, 0.6209], ["Si", 0.6669, 0.335, 0.6214], ["Si", 0.832, 0.6686, 0.621], ["Si", 0.8351, 0.1685, 0.6183], ["C", 0.1653, 0.6674, 0.6063], ["C", 0.336, 0.0014, 0.6071], ["C", 0.1654, 0.1661, 0.6057], ["C", 0.3328, 0.5015, 0.6065], ["C", 0.4978, 0.8328, 0.6065], ["C", 0.5009, 0.3348, 0.6065], ["C", 0.6654, 0.665, 0.6061], ["C", 0.8327, 0.0007, 0.605], ["C", 0.6678, 0.1688, 0.606], ["C", 0.8335, 0.5024, 0.6068], ["C", 0.9995, 0.8331, 0.6061], ["C", 0.0009, 0.3363, 0.6057], ["Si", 0.1664, 0.6667, 0.5634], ["Si", 0.334, 0.0002, 0.5636], ["Si", 0.1666, 0.1666, 0.563], ["Si", 0.3335, 0.5006, 0.5635], ["Si", 0.4989, 0.833, 0.5633], ["Si", 0.5002, 0.3337, 0.5636], ["Si", 0.6662, 0.6657, 0.5632], ["Si", 0.8333, 0.0001, 0.5625], ["Si", 0.6663, 0.167, 0.5631], ["Si", 0.8333, 0.5008, 0.5634], ["Si", 0.9998, 0.8329, 0.5632], ["Si", 0.0004, 0.3343, 0.5628], ["C", 0.1667, 0.5, 0.5488], ["C", 0.3333, 0.8333, 0.5488], ["C", 0.1667, 1.0, 0.5488], ["C", 0.3333, 0.3333, 0.5488], ["C", 0.5, 0.6667, 0.5488], ["C", 0.5, 0.1667, 0.5488], ["C", 0.6667, 0.5, 0.5488], ["C", 0.8333, 0.8333, 0.5488], ["C", 0.6667, 1.0, 0.5488], ["C", 0.8333, 0.3333, 0.5488], ["C", 0.0, 0.6667, 0.5488], ["C", 0.0, 0.1667, 0.5488], ["Si", 0.1667, 0.5, 0.5059], ["Si", 0.3333, 0.8333, 0.5059], ["Si", 0.1667, 1.0, 0.5059], ["Si", 0.3333, 0.3333, 0.5059], ["Si", 0.5, 0.6667, 0.5059], ["Si", 0.5, 0.1667, 0.5059], ["Si", 0.6667, 0.5, 0.5059], ["Si", 0.8333, 0.8333, 0.5059], ["Si", 0.6667, 1.0, 0.5059], ["Si", 0.8333, 0.3333, 0.5059], ["Si", 0.0, 0.6667, 0.5059], ["Si", 0.0, 0.1667, 0.5059], ["C", 0.1667, 0.6667, 0.4917], ["C", 0.3333, 0.0, 0.4917], ["C", 0.1667, 0.1667, 0.4917], ["C", 0.3333, 0.5, 0.4917], ["C", 0.5, 0.8333, 0.4917], ["C", 0.5, 0.3333, 0.4917], ["C", 0.6667, 0.6667, 0.4917], ["C", 0.8333, 0.0, 0.4917], ["C", 0.6667, 0.1667, 0.4917], ["C", 0.8333, 0.5, 0.4917], ["C", 0.0, 0.8333, 0.4917], ["C", 0.0, 0.3333, 0.4917], ["Si", 0.1667, 0.6667, 0.449], ["Si", 0.3333, 0.0, 0.449], ["Si", 0.1667, 0.1667, 0.449], ["Si", 0.3333, 0.5, 0.449], ["Si", 0.5, 0.8333, 0.449], ["Si", 0.5, 0.3333, 0.449], ["Si", 0.6667, 0.6667, 0.449], ["Si", 0.8333, 0.0, 0.449], ["Si", 0.6667, 0.1667, 0.449], ["Si", 0.8333, 0.5, 0.449], ["Si", 0.0, 0.8333, 0.449], ["Si", 0.0, 0.3333, 0.449], ["C", 1.0, 0.5, 0.4349], ["C", 0.1667, 0.8333, 0.4349], ["C", 0.0, 0.0, 0.4349], ["C", 0.1667, 0.3333, 0.4349], ["C", 0.3333, 0.6667, 0.4349], ["C", 0.3333, 0.1667, 0.4349], ["C", 0.5, 0.5, 0.4349], ["C", 0.6667, 0.8333, 0.4349], ["C", 0.5, 1.0, 0.4349], ["C", 0.6667, 0.3333, 0.4349], ["C", 0.8333, 0.6667, 0.4349], ["C", 0.8333, 0.1667, 0.4349], ["Si", 1.0, 0.5, 0.392], ["Si", 0.1667, 0.8333, 0.392], ["Si", 0.0, 0.0, 0.392], ["Si", 0.1667, 0.3333, 0.392], ["Si", 0.3333, 0.6667, 0.392], ["Si", 0.3333, 0.1667, 0.392], ["Si", 0.5, 0.5, 0.392], ["Si", 0.6667, 0.8333, 0.392], ["Si", 0.5, 1.0, 0.392], ["Si", 0.6667, 0.3333, 0.392], ["Si", 0.8333, 0.6667, 0.392], ["Si", 0.8333, 0.1667, 0.392], ["C", 0.1667, 0.6667, 0.3778], ["C", 0.3333, 0.0, 0.3778], ["C", 0.1667, 0.1667, 0.3778], ["C", 0.3333, 0.5, 0.3778], ["C", 0.5, 0.8333, 0.3778], ["C", 0.5, 0.3333, 0.3778], ["C", 0.6667, 0.6667, 0.3778], ["C", 0.8333, 0.0, 0.3778], ["C", 0.6667, 0.1667, 0.3778], ["C", 0.8333, 0.5, 0.3778], ["C", 0.0, 0.8333, 0.3778], ["C", 0.0, 0.3333, 0.3778], ["H", 0.1667, 0.6667, 0.3536], ["H", 0.3333, 0.0, 0.3536], ["H", 0.1667, 0.1667, 0.3536], ["H", 0.3333, 0.5, 0.3536], ["H", 0.5, 0.8333, 0.3536], ["H", 0.5, 0.3333, 0.3536], ["H", 0.6667, 0.6667, 0.3536], ["H", 0.8333, 0.0, 0.3536], ["H", 0.6667, 0.1667, 0.3536], ["H", 0.8333, 0.5, 0.3536], ["H", 0.0, 0.8333, 0.3536], ["H", 0.0, 0.3333, 0.3536], ["Si", 0.9955, 0.4979, 0.9988], ["Si", 0.1665, 0.8375, 0.0009], ["Si", 0.9992, 0.9969, 0.9996], ["Si", 0.1625, 0.3304, 0.0019], ["Si", 0.3356, 0.6697, 0.9999], ["Si", 0.3311, 0.1723, 0.9995], ["Si", 0.4992, 0.5019, 0.0008], ["Si", 0.6656, 0.8358, 0.9986], ["Si", 0.5, 0.0033, 0.0004], ["Si", 0.6658, 0.3322, 1.0], ["Si", 0.8308, 0.6628, 0.0006], ["Si", 0.8334, 0.1659, 0.9987], ["C", 0.1651, 0.6664, 0.0128], ["C", 0.3343, 0.0051, 0.014], ["C", 0.1633, 0.1642, 0.0149], ["C", 0.3312, 0.5, 0.0146], ["C", 0.5005, 0.8363, 0.0143], ["C", 0.5005, 0.335, 0.0141], ["C", 0.666, 0.6689, 0.0135], ["C", 0.8335, 0.0002, 0.0134], ["C", 0.668, 0.1673, 0.014], ["C", 0.8314, 0.4979, 0.0146], ["C", 0.9967, 0.831, 0.0147], ["C", 0.9973, 0.3332, 0.014], ["Si", 0.1662, 0.6663, 0.0563], ["Si", 0.3338, 0.0013, 0.0568], ["Si", 0.1659, 0.1657, 0.0572], ["Si", 0.333, 0.5002, 0.0571], ["Si", 0.5004, 0.8341, 0.0568], ["Si", 0.5002, 0.3335, 0.0568], ["Si", 0.6667, 0.6674, 0.0566], ["Si", 0.8333, 0.0001, 0.0564], ["Si", 0.6672, 0.1668, 0.0568], ["Si", 0.8331, 0.4995, 0.057], ["Si", 0.9991, 0.8329, 0.057], ["Si", 0.999, 0.3332, 0.0568], ["C", 0.1667, 0.5, 0.0711], ["C", 0.3333, 0.8333, 0.0711], ["C", 0.1667, 1.0, 0.0711], ["C", 0.3333, 0.3333, 0.0711], ["C", 0.5, 0.6667, 0.0711], ["C", 0.5, 0.1667, 0.0711], ["C", 0.6667, 0.5, 0.0711], ["C", 0.8333, 0.8333, 0.0711], ["C", 0.6667, 1.0, 0.0711], ["C", 0.8333, 0.3333, 0.0711], ["C", 0.0, 0.6667, 0.0711], ["C", 0.0, 0.1667, 0.0711], ["Si", 0.1667, 0.5, 0.1139], ["Si", 0.3333, 0.8333, 0.1139], ["Si", 0.1667, 1.0, 0.1139], ["Si", 0.3333, 0.3333, 0.1139], ["Si", 0.5, 0.6667, 0.1139], ["Si", 0.5, 0.1667, 0.1139], ["Si", 0.6667, 0.5, 0.1139], ["Si", 0.8333, 0.8333, 0.1139], ["Si", 0.6667, 1.0, 0.1139], ["Si", 0.8333, 0.3333, 0.1139], ["Si", 0.0, 0.6667, 0.1139], ["Si", 0.0, 0.1667, 0.1139], ["C", 0.1667, 0.6667, 0.1282], ["C", 0.3333, 0.0, 0.1282], ["C", 0.1667, 0.1667, 0.1282], ["C", 0.3333, 0.5, 0.1282], ["C", 0.5, 0.8333, 0.1282], ["C", 0.5, 0.3333, 0.1282], ["C", 0.6667, 0.6667, 0.1282], ["C", 0.8333, 0.0, 0.1282], ["C", 0.6667, 0.1667, 0.1282], ["C", 0.8333, 0.5, 0.1282], ["C", 0.0, 0.8333, 0.1282], ["C", 0.0, 0.3333, 0.1282], ["Si", 0.1667, 0.6667, 0.1709], ["Si", 0.3333, 0.0, 0.1709], ["Si", 0.1667, 0.1667, 0.1709], ["Si", 0.3333, 0.5, 0.1709], ["Si", 0.5, 0.8333, 0.1709], ["Si", 0.5, 0.3333, 0.1709], ["Si", 0.6667, 0.6667, 0.1709], ["Si", 0.8333, 0.0, 0.1709], ["Si", 0.6667, 0.1667, 0.1709], ["Si", 0.8333, 0.5, 0.1709], ["Si", 0.0, 0.8333, 0.1709], ["Si", 0.0, 0.3333, 0.1709], ["C", 1.0, 0.5, 0.185], ["C", 0.1667, 0.8333, 0.185], ["C", 0.0, 0.0, 0.185], ["C", 0.1667, 0.3333, 0.185], ["C", 0.3333, 0.6667, 0.185], ["C", 0.3333, 0.1667, 0.185], ["C", 0.5, 0.5, 0.185], ["C", 0.6667, 0.8333, 0.185], ["C", 0.5, 1.0, 0.185], ["C", 0.6667, 0.3333, 0.185], ["C", 0.8333, 0.6667, 0.185], ["C", 0.8333, 0.1667, 0.185], ["Si", 1.0, 0.5, 0.2278], ["Si", 0.1667, 0.8333, 0.2278], ["Si", 0.0, 0.0, 0.2278], ["Si", 0.1667, 0.3333, 0.2278], ["Si", 0.3333, 0.6667, 0.2278], ["Si", 0.3333, 0.1667, 0.2278], ["Si", 0.5, 0.5, 0.2278], ["Si", 0.6667, 0.8333, 0.2278], ["Si", 0.5, 1.0, 0.2278], ["Si", 0.6667, 0.3333, 0.2278], ["Si", 0.8333, 0.6667, 0.2278], ["Si", 0.8333, 0.1667, 0.2278], ["C", 0.1667, 0.6667, 0.2421], ["C", 0.3333, 0.0, 0.2421], ["C", 0.1667, 0.1667, 0.2421], ["C", 0.3333, 0.5, 0.2421], ["C", 0.5, 0.8333, 0.2421], ["C", 0.5, 0.3333, 0.2421], ["C", 0.6667, 0.6667, 0.2421], ["C", 0.8333, 0.0, 0.2421], ["C", 0.6667, 0.1667, 0.2421], ["C", 0.8333, 0.5, 0.2421], ["C", 0.0, 0.8333, 0.2421], ["C", 0.0, 0.3333, 0.2421], ["H", 0.1667, 0.6667, 0.2663], ["H", 0.3333, 0.0, 0.2663], ["H", 0.1667, 0.1667, 0.2663], ["H", 0.3333, 0.5, 0.2663], ["H", 0.5, 0.8333, 0.2663], ["H", 0.5, 0.3333, 0.2663], ["H", 0.6667, 0.6667, 0.2663], ["H", 0.8333, 0.0, 0.2663], ["H", 0.6667, 0.1667, 0.2663], ["H", 0.8333, 0.5, 0.2663], ["H", 0.0, 0.8333, 0.2663], ["H", 0.0, 0.3333, 0.2663], ["O", 0.4339, 0.4664, 0.7359], ["Ta", 0.3223, 0.1283, 0.876], ["Sc", 0.0214, 0.3455, 0.9287], ["O", 0.6697, 0.3266, 0.9625], ["O", 0.2036, 0.9767, 0.9036], ["O", 0.6777, 0.8362, 0.6551], ["O", 0.2364, 0.9084, 0.7139], ["O", 0.4682, 0.3229, 0.8535], ["Ta", 0.6418, 0.5541, 0.7468], ["Ta", 0.8303, 0.5126, 0.9321], ["O", 0.4195, 0.6275, 0.7898], ["O", 0.9742, 0.4802, 0.9618], ["O", 0.68, 0.3425, 0.6581], ["O", 0.6297, 0.2414, 0.7931], ["Ta", 0.3317, 0.3656, 0.9391], ["Ta", 0.4794, 0.7868, 0.929], ["O", 0.8373, 0.6903, 0.7633], ["Ta", 0.0195, 0.3308, 0.7897], ["O", 0.2411, 0.4507, 0.9171], ["O", 0.8076, 0.2792, 0.7051], ["O", 0.1584, 0.3288, 0.6568], ["Sc", 0.03, 0.7954, 0.7389], ["O", 0.0072, 0.1526, 0.8146], ["O", 0.6447, 0.0234, 0.8303], ["Sc", 0.6717, 0.2362, 0.7486], ["O", 0.0136, 0.6778, 0.923], ["O", 0.6637, 0.8439, 0.9617], ["O", 0.3424, 0.2731, 0.9045], ["O", 0.1843, 0.4583, 0.7102], ["O", 0.3937, 0.0496, 0.8451], ["Sc", 0.299, 0.6018, 0.8769], ["O", 0.8641, 0.2517, 0.765], ["Ta", 0.689, 0.0867, 0.6877], ["O", 0.8581, 0.5449, 0.8837], ["O", 0.9995, 0.6287, 0.712], ["O", 0.7761, 0.9856, 0.7028], ["O", 0.3068, 0.2145, 0.802], ["Sc", 0.7936, 0.6889, 0.8093], ["O", 0.1683, 0.8391, 0.658], ["O", 0.2555, 0.421, 0.8467], ["O", 0.8364, 0.1637, 0.9612], ["O", 0.8927, 0.8573, 0.9126], ["Sc", 0.8188, 0.495, 0.6865], ["Sc", 0.8423, 0.9946, 0.9311], ["O", 0.6462, 0.991, 0.9161], ["Sc", 0.1742, 0.0195, 0.6835], ["O", 0.9793, 0.8992, 0.7089], ["Sc", 0.1078, 0.7109, 0.8071], ["Ta", 0.8113, 0.8367, 0.6849], ["O", 0.6932, 0.6876, 0.7129], ["O", 0.5083, 0.0184, 0.9631], ["O", 0.4987, 0.6578, 0.9066], ["O", 0.8443, 0.1736, 0.6559], ["Ta", 0.5384, 0.8131, 0.8104], ["O", 0.4857, 0.4929, 0.6586], ["Sc", 0.2022, 0.7101, 0.6899], ["Sc", 0.0157, 0.3483, 0.6837], ["O", 0.6435, 0.4766, 0.915], ["Ta", 0.6312, 0.1531, 0.9313], ["O", 0.6783, 0.6115, 0.8498], ["Sc", 0.2899, 0.2195, 0.752], ["Sc", 0.0657, 0.2542, 0.8613], ["O", 0.1578, 0.323, 0.9645], ["Ta", 0.0547, 0.8668, 0.9307], ["O", 0.8268, 0.6732, 0.6595], ["O", 0.1082, 0.5331, 0.7828], ["O", 0.3245, 0.2025, 0.9634], ["O", 0.4543, 0.735, 0.8467], ["O", 0.4659, 0.9101, 0.7834], ["O", 0.1924, 0.8352, 0.7705], ["O", 0.0475, 0.4297, 0.884], ["O", 0.3162, 0.6704, 0.6587], ["O", 0.9787, 0.168, 0.9049], ["O", 0.4865, 0.4994, 0.9637], ["Ta", 0.6463, 0.4574, 0.8722], ["O", 0.3241, 0.1728, 0.6571], ["O", 0.571, 0.0439, 0.7237], ["O", 0.6853, 0.4213, 0.7297], ["O", 0.4263, 0.1339, 0.7515], ["O", 0.9866, 0.9841, 0.6567], ["O", 0.026, 0.8561, 0.8172], ["O", 0.1661, 0.8615, 0.9651], ["O", 0.3333, 0.7723, 0.9054], ["Ta", 0.9547, 0.4898, 0.8542], ["O", 0.7157, 0.323, 0.8551], ["O", 0.5358, 0.0128, 0.6585], ["O", 0.5933, 0.5127, 0.7888], ["O", 0.3403, 0.7456, 0.7295], ["O", 0.1012, 0.0336, 0.7656], ["O", 0.9501, 0.3321, 0.8308], ["O", 0.1969, 0.3479, 0.7736], ["O", 0.1462, 0.6472, 0.8473], ["O", 0.8089, 0.3246, 0.9179], ["O", 0.1619, 0.1148, 0.8555], ["Sc", 0.327, 0.3901, 0.6879], ["O", 0.8276, 0.6418, 0.9637], ["Ta", 0.3728, 0.9301, 0.7473], ["Ta", 0.5893, 0.1585, 0.83], ["Ta", 0.1125, 0.0576, 0.8072], ["O", 0.9027, 0.5701, 0.8197], ["O", 0.3562, 0.6827, 0.9635], ["O", 0.2309, 0.1994, 0.71], ["O", 0.7155, 0.8238, 0.8056], ["Sc", 0.2905, 0.554, 0.7505], ["Sc", 0.3878, 0.43, 0.8135], ["O", 0.9965, 0.5001, 0.659], ["O", 0.5072, 0.1549, 0.9035], ["O", 0.9971, 0.9848, 0.9622]]}, "structure_after_r2scan": {"lattice_angstrom": [[9.228, 5.328, 0.0], [-9.228, 5.328, 0.0], [0.0, 0.0, 44.213]], "sites_fractional": [["Si", 0.9994, 0.5009, 0.6204], ["Si", 0.167, 0.8326, 0.6203], ["Si", 0.9977, 0.9973, 0.6188], ["Si", 0.1645, 0.3313, 0.6194], ["Si", 0.3299, 0.6658, 0.6217], ["Si", 0.3334, 0.1679, 0.6201], ["Si", 0.4957, 0.4974, 0.6217], ["Si", 0.6657, 0.8328, 0.6188], ["Si", 0.5042, 0.0012, 0.6209], ["Si", 0.6675, 0.3362, 0.6212], ["Si", 0.8329, 0.6678, 0.619], ["Si", 0.8336, 0.1656, 0.6186], ["C", 0.165, 0.666, 0.606], ["C", 0.3356, 0.0002, 0.6069], ["C", 0.1647, 0.1651, 0.6056], ["C", 0.3313, 0.4997, 0.6064], ["C", 0.4984, 0.8323, 0.6065], ["C", 0.5003, 0.3338, 0.6063], ["C", 0.6642, 0.6648, 0.6062], ["C", 0.8327, 0.9993, 0.6049], ["C", 0.6676, 0.1685, 0.6062], ["C", 0.834, 0.5015, 0.6061], ["C", 0.0005, 0.8329, 0.6053], ["C", 0.999, 0.334, 0.6059], ["Si", 0.1662, 0.6663, 0.5633], ["Si", 0.3342, 1.0, 0.5635], ["Si", 0.1663, 0.1664, 0.5629], ["Si", 0.3331, 0.5001, 0.5635], ["Si", 0.4992, 0.8328, 0.5634], ["Si", 0.5001, 0.3335, 0.5635], ["Si", 0.6656, 0.6657, 0.5632], ["Si", 0.8333, 0.9999, 0.5625], ["Si", 0.6664, 0.167, 0.5632], ["Si", 0.8336, 0.5003, 0.5631], ["Si", 0.0003, 0.833, 0.5628], ["Si", 0.9999, 0.3338, 0.5629], ["C", 0.1667, 0.5, 0.5488], ["C", 0.3333, 0.8333, 0.5488], ["C", 0.1667, 1.0, 0.5488], ["C", 0.3333, 0.3333, 0.5488], ["C", 0.5, 0.6667, 0.5488], ["C", 0.5, 0.1667, 0.5488], ["C", 0.6667, 0.5, 0.5488], ["C", 0.8333, 0.8333, 0.5488], ["C", 0.6667, 1.0, 0.5488], ["C", 0.8333, 0.3333, 0.5488], ["C", 0.0, 0.6667, 0.5488], ["C", 0.0, 0.1667, 0.5488], ["Si", 0.1667, 0.5, 0.5059], ["Si", 0.3333, 0.8333, 0.5059], ["Si", 0.1667, 1.0, 0.5059], ["Si", 0.3333, 0.3333, 0.5059], ["Si", 0.5, 0.6667, 0.5059], ["Si", 0.5, 0.1667, 0.5059], ["Si", 0.6667, 0.5, 0.5059], ["Si", 0.8333, 0.8333, 0.5059], ["Si", 0.6667, 1.0, 0.5059], ["Si", 0.8333, 0.3333, 0.5059], ["Si", 0.0, 0.6667, 0.5059], ["Si", 0.0, 0.1667, 0.5059], ["C", 0.1667, 0.6667, 0.4917], ["C", 0.3333, 0.0, 0.4917], ["C", 0.1667, 0.1667, 0.4917], ["C", 0.3333, 0.5, 0.4917], ["C", 0.5, 0.8333, 0.4917], ["C", 0.5, 0.3333, 0.4917], ["C", 0.6667, 0.6667, 0.4917], ["C", 0.8333, 0.0, 0.4917], ["C", 0.6667, 0.1667, 0.4917], ["C", 0.8333, 0.5, 0.4917], ["C", 0.0, 0.8333, 0.4917], ["C", 0.0, 0.3333, 0.4917], ["Si", 0.1667, 0.6667, 0.449], ["Si", 0.3333, 0.0, 0.449], ["Si", 0.1667, 0.1667, 0.449], ["Si", 0.3333, 0.5, 0.449], ["Si", 0.5, 0.8333, 0.449], ["Si", 0.5, 0.3333, 0.449], ["Si", 0.6667, 0.6667, 0.449], ["Si", 0.8333, 0.0, 0.449], ["Si", 0.6667, 0.1667, 0.449], ["Si", 0.8333, 0.5, 0.449], ["Si", 0.0, 0.8333, 0.449], ["Si", 0.0, 0.3333, 0.449], ["C", 1.0, 0.5, 0.4349], ["C", 0.1667, 0.8333, 0.4349], ["C", 0.0, 0.0, 0.4349], ["C", 0.1667, 0.3333, 0.4349], ["C", 0.3333, 0.6667, 0.4349], ["C", 0.3333, 0.1667, 0.4349], ["C", 0.5, 0.5, 0.4349], ["C", 0.6667, 0.8333, 0.4349], ["C", 0.5, 1.0, 0.4349], ["C", 0.6667, 0.3333, 0.4349], ["C", 0.8333, 0.6667, 0.4349], ["C", 0.8333, 0.1667, 0.4349], ["Si", 1.0, 0.5, 0.392], ["Si", 0.1667, 0.8333, 0.392], ["Si", 0.0, 0.0, 0.392], ["Si", 0.1667, 0.3333, 0.392], ["Si", 0.3333, 0.6667, 0.392], ["Si", 0.3333, 0.1667, 0.392], ["Si", 0.5, 0.5, 0.392], ["Si", 0.6667, 0.8333, 0.392], ["Si", 0.5, 1.0, 0.392], ["Si", 0.6667, 0.3333, 0.392], ["Si", 0.8333, 0.6667, 0.392], ["Si", 0.8333, 0.1667, 0.392], ["C", 0.1667, 0.6667, 0.3778], ["C", 0.3333, 0.0, 0.3778], ["C", 0.1667, 0.1667, 0.3778], ["C", 0.3333, 0.5, 0.3778], ["C", 0.5, 0.8333, 0.3778], ["C", 0.5, 0.3333, 0.3778], ["C", 0.6667, 0.6667, 0.3778], ["C", 0.8333, 0.0, 0.3778], ["C", 0.6667, 0.1667, 0.3778], ["C", 0.8333, 0.5, 0.3778], ["C", 0.0, 0.8333, 0.3778], ["C", 0.0, 0.3333, 0.3778], ["H", 0.1667, 0.6667, 0.3536], ["H", 0.3333, 0.0, 0.3536], ["H", 0.1667, 0.1667, 0.3536], ["H", 0.3333, 0.5, 0.3536], ["H", 0.5, 0.8333, 0.3536], ["H", 0.5, 0.3333, 0.3536], ["H", 0.6667, 0.6667, 0.3536], ["H", 0.8333, 0.0, 0.3536], ["H", 0.6667, 0.1667, 0.3536], ["H", 0.8333, 0.5, 0.3536], ["H", 0.0, 0.8333, 0.3536], ["H", 0.0, 0.3333, 0.3536], ["Si", 0.997, 0.4967, 0.9987], ["Si", 0.1671, 0.8359, 0.0009], ["Si", 0.9997, 0.9959, 0.9997], ["Si", 0.169, 0.3348, 0.0001], ["Si", 0.3343, 0.6681, 0.0008], ["Si", 0.3341, 0.1742, 0.9975], ["Si", 0.5003, 0.5019, 0.0013], ["Si", 0.6651, 0.8321, 0.9991], ["Si", 0.5003, 0.0015, 0.0007], ["Si", 0.667, 0.33, 0.9999], ["Si", 0.8344, 0.6633, 0.0002], ["Si", 0.8338, 0.1638, 0.9989], ["C", 0.1651, 0.6655, 0.0132], ["C", 0.3348, 0.0054, 0.0131], ["C", 0.1659, 0.1658, 0.0132], ["C", 0.3332, 0.5009, 0.015], ["C", 0.5004, 0.8346, 0.0144], ["C", 0.5015, 0.3341, 0.0136], ["C", 0.6686, 0.6676, 0.0136], ["C", 0.8335, 0.9982, 0.0133], ["C", 0.6687, 0.1655, 0.0142], ["C", 0.8325, 0.4971, 0.0142], ["C", 0.9986, 0.8313, 0.0148], ["C", 0.0002, 0.3321, 0.0131], ["Si", 0.1658, 0.6659, 0.0565], ["Si", 0.3337, 0.0018, 0.0565], ["Si", 0.1666, 0.1661, 0.0565], ["Si", 0.3329, 0.5, 0.0572], ["Si", 0.5003, 0.8337, 0.057], ["Si", 0.5001, 0.3329, 0.0566], ["Si", 0.6673, 0.6671, 0.0567], ["Si", 0.8333, 0.9996, 0.0565], ["Si", 0.6674, 0.1665, 0.0569], ["Si", 0.8332, 0.4993, 0.0568], ["Si", 0.9993, 0.8328, 0.0571], ["Si", 0.9999, 0.333, 0.0564], ["C", 0.1667, 0.5, 0.0711], ["C", 0.3333, 0.8333, 0.0711], ["C", 0.1667, 1.0, 0.0711], ["C", 0.3333, 0.3333, 0.0711], ["C", 0.5, 0.6667, 0.0711], ["C", 0.5, 0.1667, 0.0711], ["C", 0.6667, 0.5, 0.0711], ["C", 0.8333, 0.8333, 0.0711], ["C", 0.6667, 1.0, 0.0711], ["C", 0.8333, 0.3333, 0.0711], ["C", 0.0, 0.6667, 0.0711], ["C", 0.0, 0.1667, 0.0711], ["Si", 0.1667, 0.5, 0.1139], ["Si", 0.3333, 0.8333, 0.1139], ["Si", 0.1667, 1.0, 0.1139], ["Si", 0.3333, 0.3333, 0.1139], ["Si", 0.5, 0.6667, 0.1139], ["Si", 0.5, 0.1667, 0.1139], ["Si", 0.6667, 0.5, 0.1139], ["Si", 0.8333, 0.8333, 0.1139], ["Si", 0.6667, 1.0, 0.1139], ["Si", 0.8333, 0.3333, 0.1139], ["Si", 0.0, 0.6667, 0.1139], ["Si", 0.0, 0.1667, 0.1139], ["C", 0.1667, 0.6667, 0.1282], ["C", 0.3333, 0.0, 0.1282], ["C", 0.1667, 0.1667, 0.1282], ["C", 0.3333, 0.5, 0.1282], ["C", 0.5, 0.8333, 0.1282], ["C", 0.5, 0.3333, 0.1282], ["C", 0.6667, 0.6667, 0.1282], ["C", 0.8333, 0.0, 0.1282], ["C", 0.6667, 0.1667, 0.1282], ["C", 0.8333, 0.5, 0.1282], ["C", 0.0, 0.8333, 0.1282], ["C", 0.0, 0.3333, 0.1282], ["Si", 0.1667, 0.6667, 0.1709], ["Si", 0.3333, 0.0, 0.1709], ["Si", 0.1667, 0.1667, 0.1709], ["Si", 0.3333, 0.5, 0.1709], ["Si", 0.5, 0.8333, 0.1709], ["Si", 0.5, 0.3333, 0.1709], ["Si", 0.6667, 0.6667, 0.1709], ["Si", 0.8333, 0.0, 0.1709], ["Si", 0.6667, 0.1667, 0.1709], ["Si", 0.8333, 0.5, 0.1709], ["Si", 0.0, 0.8333, 0.1709], ["Si", 0.0, 0.3333, 0.1709], ["C", 1.0, 0.5, 0.185], ["C", 0.1667, 0.8333, 0.185], ["C", 0.0, 0.0, 0.185], ["C", 0.1667, 0.3333, 0.185], ["C", 0.3333, 0.6667, 0.185], ["C", 0.3333, 0.1667, 0.185], ["C", 0.5, 0.5, 0.185], ["C", 0.6667, 0.8333, 0.185], ["C", 0.5, 1.0, 0.185], ["C", 0.6667, 0.3333, 0.185], ["C", 0.8333, 0.6667, 0.185], ["C", 0.8333, 0.1667, 0.185], ["Si", 1.0, 0.5, 0.2278], ["Si", 0.1667, 0.8333, 0.2278], ["Si", 0.0, 0.0, 0.2278], ["Si", 0.1667, 0.3333, 0.2278], ["Si", 0.3333, 0.6667, 0.2278], ["Si", 0.3333, 0.1667, 0.2278], ["Si", 0.5, 0.5, 0.2278], ["Si", 0.6667, 0.8333, 0.2278], ["Si", 0.5, 1.0, 0.2278], ["Si", 0.6667, 0.3333, 0.2278], ["Si", 0.8333, 0.6667, 0.2278], ["Si", 0.8333, 0.1667, 0.2278], ["C", 0.1667, 0.6667, 0.2421], ["C", 0.3333, 0.0, 0.2421], ["C", 0.1667, 0.1667, 0.2421], ["C", 0.3333, 0.5, 0.2421], ["C", 0.5, 0.8333, 0.2421], ["C", 0.5, 0.3333, 0.2421], ["C", 0.6667, 0.6667, 0.2421], ["C", 0.8333, 0.0, 0.2421], ["C", 0.6667, 0.1667, 0.2421], ["C", 0.8333, 0.5, 0.2421], ["C", 0.0, 0.8333, 0.2421], ["C", 0.0, 0.3333, 0.2421], ["H", 0.1667, 0.6667, 0.2663], ["H", 0.3333, 0.0, 0.2663], ["H", 0.1667, 0.1667, 0.2663], ["H", 0.3333, 0.5, 0.2663], ["H", 0.5, 0.8333, 0.2663], ["H", 0.5, 0.3333, 0.2663], ["H", 0.6667, 0.6667, 0.2663], ["H", 0.8333, 0.0, 0.2663], ["H", 0.6667, 0.1667, 0.2663], ["H", 0.8333, 0.5, 0.2663], ["H", 0.0, 0.8333, 0.2663], ["H", 0.0, 0.3333, 0.2663], ["O", 0.4394, 0.467, 0.7356], ["Ta", 0.3222, 0.1041, 0.8767], ["Sc", 0.0215, 0.3299, 0.9296], ["O", 0.674, 0.3193, 0.9626], ["O", 0.1986, 0.9802, 0.9075], ["O", 0.6817, 0.8452, 0.6561], ["O", 0.2323, 0.8913, 0.7137], ["O", 0.4732, 0.2663, 0.8478], ["Ta", 0.6407, 0.5372, 0.7467], ["Ta", 0.8327, 0.5041, 0.9323], ["O", 0.4185, 0.6008, 0.7921], ["O", 0.9772, 0.4774, 0.9614], ["O", 0.6834, 0.353, 0.6578], ["O", 0.6106, 0.21, 0.794], ["Ta", 0.3593, 0.3747, 0.9351], ["Ta", 0.4739, 0.7629, 0.9307], ["O", 0.8326, 0.683, 0.7642], ["Ta", 0.015, 0.3122, 0.7902], ["O", 0.2173, 0.3725, 0.9082], ["O", 0.7929, 0.2424, 0.706], ["O", 0.1515, 0.3232, 0.6567], ["Sc", 0.0251, 0.7838, 0.7393], ["O", 0.0046, 0.1359, 0.8139], ["O", 0.6219, 0.9992, 0.8308], ["Sc", 0.6599, 0.2081, 0.7482], ["O", 0.0112, 0.67, 0.9196], ["O", 0.6576, 0.8321, 0.962], ["O", 0.4071, 0.3008, 0.8977], ["O", 0.1783, 0.4485, 0.7092], ["O", 0.3667, 0.0044, 0.8469], ["Sc", 0.2842, 0.5838, 0.8761], ["O", 0.853, 0.2399, 0.7675], ["Ta", 0.6826, 0.0543, 0.6878], ["O", 0.8341, 0.5221, 0.8837], ["O", 0.9902, 0.6176, 0.7115], ["O", 0.7716, 0.9566, 0.7059], ["O", 0.3035, 0.2151, 0.8017], ["Sc", 0.7883, 0.6666, 0.8099], ["O", 0.166, 0.834, 0.6574], ["O", 0.2612, 0.4118, 0.847], ["O", 0.8331, 0.1559, 0.961], ["O", 0.8844, 0.8456, 0.9124], ["Sc", 0.8028, 0.5068, 0.6868], ["Sc", 0.8358, 0.9813, 0.9317], ["O", 0.6386, 0.9697, 0.9167], ["Sc", 0.1804, 0.0123, 0.6836], ["O", 0.9865, 0.8966, 0.7087], ["Sc", 0.1061, 0.6955, 0.8082], ["Ta", 0.8216, 0.8309, 0.684], ["O", 0.7197, 0.653, 0.7086], ["O", 0.5086, 0.0127, 0.9633], ["O", 0.4633, 0.6008, 0.9131], ["O", 0.8394, 0.1619, 0.6563], ["Ta", 0.5318, 0.7916, 0.8124], ["O", 0.4817, 0.4903, 0.6583], ["Sc", 0.1944, 0.6955, 0.689], ["Sc", 0.0034, 0.3409, 0.6839], ["O", 0.6456, 0.4707, 0.9191], ["Ta", 0.6367, 0.1397, 0.9321], ["O", 0.6241, 0.5454, 0.8498], ["Sc", 0.2856, 0.2028, 0.7527], ["Sc", 0.0787, 0.2514, 0.8653], ["O", 0.1808, 0.3434, 0.9626], ["Ta", 0.0424, 0.8509, 0.9321], ["O", 0.8322, 0.6761, 0.6569], ["O", 0.109, 0.517, 0.7844], ["O", 0.3374, 0.2113, 0.9603], ["O", 0.4477, 0.7138, 0.8486], ["O", 0.4554, 0.8748, 0.7826], ["O", 0.1833, 0.8099, 0.77], ["O", 0.0502, 0.4344, 0.8872], ["O", 0.3166, 0.6686, 0.6581], ["O", 0.9547, 0.1517, 0.9045], ["O", 0.4877, 0.5042, 0.9646], ["Ta", 0.6187, 0.4108, 0.8762], ["O", 0.3216, 0.1689, 0.6566], ["O", 0.5606, 0.0126, 0.7234], ["O", 0.6773, 0.3982, 0.7311], ["O", 0.4198, 0.1097, 0.7511], ["O", 0.9867, 0.9782, 0.6564], ["O", 0.0253, 0.8426, 0.8178], ["O", 0.163, 0.8504, 0.9647], ["O", 0.3389, 0.7579, 0.905], ["Ta", 0.945, 0.4706, 0.8556], ["O", 0.7163, 0.3023, 0.8557], ["O", 0.533, 0.0103, 0.6584], ["O", 0.5989, 0.4925, 0.7887], ["O", 0.3302, 0.7228, 0.7286], ["O", 0.106, 0.0165, 0.7672], ["O", 0.9599, 0.3218, 0.8337], ["O", 0.1671, 0.3172, 0.7669], ["O", 0.1396, 0.6296, 0.8481], ["O", 0.8091, 0.3144, 0.918], ["O", 0.1677, 0.1082, 0.8568], ["Sc", 0.3197, 0.3811, 0.6871], ["O", 0.8447, 0.6516, 0.9628], ["Ta", 0.365, 0.9046, 0.7471], ["Ta", 0.572, 0.1404, 0.8316], ["Ta", 0.1149, 0.0471, 0.8088], ["O", 0.8993, 0.5539, 0.8206], ["O", 0.3463, 0.6766, 0.9639], ["O", 0.2376, 0.1923, 0.7101], ["O", 0.7082, 0.7993, 0.8092], ["Sc", 0.2827, 0.5345, 0.7514], ["Sc", 0.4193, 0.4265, 0.8193], ["O", 0.9963, 0.4979, 0.6588], ["O", 0.5154, 0.1411, 0.9025], ["O", 0.9933, 0.979, 0.9622]]}, "definitions": "The barrier for holes is the channel's valence edge less the insulator's, and that for electrons is the insulator's conduction edge less the channel's. By our own rule, the glass's valence edge passes over one filled level for every 20 anions, which in oxides usually puts it 0.2 to 0.7 eV under the highest, and with nitrogen can put it further. Its conduction edge passes over up to as many empty levels that are spread over fewer than ten atoms.", "run_times": ["r²SCAN and HSE06 on the channel's crystal (8 atoms): 8 s on 16 vCPUs (Intel Xeon).", "melt, quench and vibrations of the glass with PET-MAD, 6 runs (102 atoms): 1,487 to 1,581 s each on 4 vCPUs (AMD EPYC).", "r²SCAN relaxation of the glass in the DFT code, 6 runs (102 atoms): 207 to 460 s each on 16 vCPUs (AMD EPYC).", "levels of the glass in the DFT code, once with HSE06 and twice with dielectric-dependent PBE0, 6 runs (102 atoms): 228 to 411 s each on 16 vCPUs (AMD EPYC).", "melt and quench of the insulator on the channel with PET-MAD, 10 runs (276 atoms): 1,084 to 2,004 s each on 16 vCPUs (AMD EPYC).", "r²SCAN relaxation of the stack in the DFT code, 10 runs (372 atoms): 209 to 361 s each on 16 vCPUs (AMD EPYC)."]}